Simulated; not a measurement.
{"title": "GaF₃ leaving (*AsF)(*F)GaF₂, on bare GaAs(110) (after 3 F₂)", "sort": "desorption of a product", "process": "chemical etching, by neutral molecules or atoms in a vacuum, with no ions, light or solvent", "equation": "(*AsF)(*F)GaF₂ → the surface without it + GaF₃(g)", "notation": "A star marks an atom that is bound to the rest of the solid, a dot a dangling bond, and (g) one molecule or atom in the gas.", "surface": "bare GaAs(110). The surface had already been through *Ga + *As + F₂(g) → *Ga–F + *As–F. Then came *GaF + *As + F₂(g) → *GaF–F + *As–F. Then came *GaF₂ + *As + F₂(g) → *GaF₂–F + *As–F. Each earlier step gave the lowest such product that a search found, whatever its barrier. A freer search of one of those steps ended with another bond broken, and the search for this step didn't start from that form, whatever its energy.", "series": [{"series": "A surface atom desorbs with its end groups (the earlier steps: 3 × F₂ on one cation; what leaves with it: F₃)", "what_changes": "the surface and its site", "here": "bare GaAs(110); Ga"}, {"series": "A surface atom desorbs with its end groups (the surface: bare GaAs(110); the earlier steps: 3 × X₂ on one Ga; what leaves with it: X₃; the atom: Ga)", "what_changes": "the halogen X", "here": "F"}], "method": {"slab": "The slab was cut from the bulk crystal, with 5 atomic layers and a bare, relaxed back. The lowest 2 are held. For this record DFT relaxed all but the 24 held atoms of the slab's 66 (Ga₃₀As₃₀F₆), in a periodic cell of 11.98 by 11.30 Å at 90° (1.35 nm²) that is 25 Å high.", "dft": "Plane-wave PAW DFT, with a cutoff of 570 eV (around which the plane waves fade out), a 2×2 mesh of k-points shifted from Γ by 0.5 and 0.5 of a step, Gaussian smearing of 0.01 eV and a dipole correction. Each gas is one molecule in a box, at the same cutoff. Structures were converged on r²SCAN+rVV10's own forces, to 0.03 eV/Å unless a doubt says otherwise, by our optimiser, in which a learned potential only chooses the next point. Each energy is then a single point with a search for lower electronic states, magnetic ones included. The values in HSE06-D3(BJ), rev-vdW-DF2, RPBE and ωB97M-V are such single points on r²SCAN+rVV10's structures, and not those methods' own minima or saddles. RPBE has no dispersion term, so can put a state that dispersion binds, as it does a large adsorbed molecule, far too high.", "search": "Paths were searched with the potential PET-MAD (PET-MAD-S 1.6, learned from r²SCAN without spin), with D3(BJ) added. From 1 choice of reacting atoms it relaxed 99 poses with the bonds half made, tried to climb from 8 of them to saddles, and drove the bonds from 10 other starts, and found 14 paths, repeats included. 2 of the lowest paths were then tried in DFT. The record gives the lowest, preferring those without side reactions. Each saddle has a negative curvature in DFT, and was followed down on both sides. A lower path, or another reaction altogether, may exist. Beside those counts, a second search from 23 new starts, with another learned potential, offered DFT one further path. The path that is given came from it. The lowest product was also sought by a second search, from new starts.", "zero_point_terms": "They are harmonic, from the vibrations of 10 atoms at and around the reacting bonds, with all the others held.", "warnings": "The optimiser's points go through the program's interface for dynamics, which can warn of a trajectory's energy whenever the search jumps to an unrelated structure. A real change of electronic state at a given structure shows against its single point, and is then listed as a doubt."}, "known_errors": ["This sort of step hasn't been checked against measurements. Where 17 saddles from the same search were set against experiments, mostly for small molecules on silicon and metals, r²SCAN+rVV10's energy from the gas was off by 0.38 eV on average (70% of their mean size), and too low in 16.", "In a random 44 steps with a whole barrier, a harder search from another seed moved that by a mean 0.04 eV (3%), and lowered no highest saddle by over 0.05 eV, but in two it found only a barrier 0.3 or 0.5 eV (5 or 48%) higher. Of eight with a partial or stray path, it lowered one by 1.05 eV (75% of those barriers' mean). Of 11 with no barrier, it gave a saddle in one. ", "Energies are electronic ones, extrapolated to no smearing, with no zero-point, thermal or entropy terms and no spin–orbit coupling. They hold for this slab and coverage, and the slab's size wasn't varied for this case.", "A surface that earlier steps prepared may not be in its lowest form. "], "reacting_bonds": {"mechanism_searched": "The reacting Ga atom and its F₃ are drawn away from every atom that holds them. They may rest on others before they desorb.", "site_and_mechanism": "directly", "bonds_to_break": ["Ga49–As59", "F63–Ga53"]}, "outcome": "One saddle was found on the path. After that the atoms had to be dragged into the product's bonding, and fell out of it when they were let go, so the path's end is no minimum. The path's end lies 1.13 eV above the saddle, so the whole step needs more than its barrier. The step's largest rise is from the surface before the step to the products apart.", "values": [{"quantity": "barrier, for a part of the step", "definition": "The energy of the saddle less that of the surface before the step.", "eV": {"r²SCAN+rVV10": 0.31, "HSE06-D3(BJ)": 0.4, "rev-vdW-DF2": 0.23, "RPBE": 0.36, "ωB97M-V": 0.34}, "agreement": "The slab's 4 methods with dispersion span 0.17 eV, or 55% of r²SCAN+rVV10's value.", "zero_point_term_to_add_eV": {"r²SCAN+rVV10": -0.01}}, {"quantity": "largest rise", "definition": "Each method's own largest rise from one state to a later one, between the reactants and the products, among the states that it calculated. In r²SCAN+rVV10 it's from the surface before the step to the products apart.", "eV": {"r²SCAN+rVV10": 1.58, "HSE06-D3(BJ)": 1.51, "rev-vdW-DF2": 1.22, "RPBE": 0.57, "ωB97M-V": 1.45}, "agreement": "The slab's 4 methods with dispersion span 0.36 eV, or 23% of r²SCAN+rVV10's value.", "zero_point_term_to_add_eV": {"r²SCAN+rVV10": -0.03}}, {"quantity": "reaction energy", "definition": "The energy of the products apart less that of the surface before the step. It's negative where the step releases energy. The surface after is the lowest of 2 relaxed forms.", "eV": {"r²SCAN+rVV10": 1.58, "HSE06-D3(BJ)": 1.51, "rev-vdW-DF2": 1.22, "RPBE": 0.57, "ωB97M-V": 1.45}, "agreement": "The slab's 4 methods with dispersion agree on the sign, and span 0.36 eV, or 23% of r²SCAN+rVV10's value. RPBE, without dispersion, has the same sign as r²SCAN+rVV10.", "zero_point_term_to_add_eV": {"r²SCAN+rVV10": -0.03}}], "notes": ["Where two minima follow each other on the path, the saddle between them wasn't located. They can differ in conformation or in bonding.", "A separate search over sites and conformers found no product of this equation alone that lies more than 0.05 eV below this path's.", "No rate is given, since the barrier or the vibrations that were calculated don't support one."], "states": {"about": "All of these are r²SCAN+rVV10's, unless a key names another method. An atom's number is its place in the cell, and a bonded neighbour is any atom within about 1.3 times the sum of the covalent radii, which at a saddle can be a mere contact. Energies count from the surface before the step, with any arriving gas far away. An imaginary wavenumber is from DFT's curvature along a direction that the optimiser's model gave, so its size is a lower limit. A slab's gap and edges are those of the whole thin slab at its k-points, surface states and underside included, so they aren't the material's own. Those points omit Γ, so they can overstate even the slab's gap, and serve only to compare states. Where a molecule has no bound empty level, its LUMO is a state of its box. The dipole is the whole cell's, and is positive where its positive end is on top.", "in_order": [{"state": "the surface before the step", "is": "a minimum", "energy_eV": 0.0, "lengths_Å": {"Ga49–As59": 2.46, "F63–Ga53": 1.99}, "bonded_neighbours_Å": {"Ga49": "F65 1.73, F61 1.74, F63 1.92, As59 2.46", "Ga53": "F63 1.99, As57 2.41, As47 2.42, As59 2.46", "As59": "F66 1.79, Ga38 2.46, Ga53 2.46, Ga49 2.46", "F63": "Ga49 1.92, Ga53 1.99"}, "bader_charges_e": {"Ga49": 1.83, "Ga53": 0.92, "As59": 0.07, "F63": -0.76}, "gap_eV": {"r²SCAN+rVV10": 1.72, "HSE06-D3(BJ)": 2.1}, "band_edges_from_the_vacuum_eV": {"r²SCAN+rVV10": {"highest_filled": -6.47, "lowest_empty": -4.75}, "HSE06-D3(BJ)": {"highest_filled": -6.68, "lowest_empty": -4.58}}, "dipole_e_Å": -0.69}, {"state": "the path's start", "is": "a minimum", "energy_eV": 0.0, "lengths_Å": {"Ga49–As59": 2.47, "F63–Ga53": 2.0}}, {"state": "the saddle", "is": "a saddle", "energy_eV": 0.31, "lengths_Å": {"Ga49–As59": 2.93, "F63–Ga53": 2.04}, "imaginary_wavenumber_per_cm": 60, "bonded_neighbours_Å": {"Ga49": "F65 1.73, F61 1.75, F63 1.85, F64 2.15, As59 2.93", "Ga53": "F63 2.04, As57 2.41, As47 2.42, As59 2.46", "As59": "F66 1.80, Ga53 2.46, Ga38 2.48, Ga49 2.93", "F63": "Ga49 1.85, Ga53 2.04"}, "bader_charges_e": {"Ga49": 2.01, "Ga53": 0.86, "As59": 0.13, "F63": -0.76}, "gap_eV": {"r²SCAN+rVV10": 1.46, "HSE06-D3(BJ)": 1.9}, "dipole_e_Å": -0.58, "other_bonds_since_the_reactants": "Ga49–F64 formed"}, {"state": "intermediate 1", "is": "a minimum", "energy_eV": 0.05, "lengths_Å": {"Ga49–As59": 3.94, "F63–Ga53": 2.09}, "other_bonds_since_the_reactants": "Ga49–F64 formed"}, {"state": "the path's end", "is": "no minimum, but the point to which the atoms were dragged", "energy_eV": 1.44, "lengths_Å": {"Ga49–As59": 5.42, "F63–Ga53": 4.51}}, {"state": "the surface after the step", "is": "a minimum", "bonded_neighbours_Å": {"Ga53": "As57 2.40, As47 2.42, As59 2.43", "As59": "F66 1.81, Ga53 2.43, Ga38 2.47"}, "bader_charges_e": {"Ga53": 0.63, "As59": 0.28}, "gap_eV": {"r²SCAN+rVV10": 1.7, "HSE06-D3(BJ)": 2.08}, "band_edges_from_the_vacuum_eV": {"r²SCAN+rVV10": {"highest_filled": -5.81, "lowest_empty": -4.11}, "HSE06-D3(BJ)": {"highest_filled": -5.99, "lowest_empty": -3.92}}, "dipole_e_Å": -0.19}, {"state": "the leaving gas", "is": "a molecule of GaF₃", "bonded_neighbours_Å": {"Ga49": "F65 1.72, F63 1.72, F61 1.72", "F63": "Ga49 1.72"}, "bader_charges_e": {"Ga49": 2.07, "F63": -0.69}, "homo_lumo_gap_eV": {"r²SCAN+rVV10": 7.08, "HSE06-D3(BJ)": 8.57}}]}, "structures": {"about": "Positions in Å of the reacting groups and the atoms that hold them, with the vacuum along +z. The minima and saddles are r²SCAN+rVV10's. The slab is periodic in its plane, so two bonded atoms may be printed a cell apart.", "the path's start": "Ga38 2.08 2.88 12.08; As47 -0.03 -1.44 12.23; Ga49 2.34 -0.08 15.92; Ga53 -0.17 0.22 13.99; As57 -2.04 1.62 14.55; As59 1.87 1.60 14.17; F61 3.57 -1.28 15.62; F63 0.61 -0.80 15.52; F64 1.87 -3.47 15.54; F65 2.22 0.55 17.53; F66 1.21 2.94 15.14", "the saddle": "Ga38 2.06 2.72 12.26; As47 -0.03 -1.43 12.16; Ga49 2.16 -1.14 15.89; Ga53 -0.08 0.25 13.90; As57 -1.97 1.61 14.53; As59 2.08 1.33 14.33; F61 3.78 -1.49 15.36; F63 0.40 -1.13 15.32; F64 1.88 -3.24 15.53; F65 2.00 -0.84 17.58; F66 1.41 2.66 15.35", "the surface after the step": "Ga38 2.01 2.70 12.25; As47 0.00 -1.43 12.25; Ga53 -0.06 0.44 13.78; As57 -2.00 1.66 14.50; As59 2.03 1.50 14.40; F64 2.00 -3.30 15.42; F66 1.24 2.91 15.21"}, "run_times": ["search for the lowest product with the learned potential PET-MAD and D3(BJ), 5 runs (62 to 66 atoms): 63 to 179 s each on 16 vCPUs (AMD EPYC).", "r²SCAN+rVV10 relaxation, with the learned potential PET-MAD choosing the steps, 14 runs (60 to 66 atoms): 40 to 184 s each on 16 vCPUs (AMD EPYC, Intel Xeon).", "r²SCAN+rVV10 single point, with a search for lower electronic states, 19 runs (60 to 66 atoms): 90 to 266 s each on 16 vCPUs (AMD EPYC, Intel Xeon).", "r²SCAN+rVV10 relaxation of a molecule in the DFT code, with the learned potential PET-MAD choosing the steps, 3 runs (2 to 4 atoms): 16 to 23 s each on 8 vCPUs (AMD EPYC).", "r²SCAN+rVV10 single point of a molecule in the DFT code, with a search for lower electronic states, 3 runs (2 to 4 atoms): 17 to 24 s each on 8 vCPUs (AMD EPYC).", "relaxations with the learned potential PET-MAD and D3(BJ) (66 atoms): 107 s on 8 vCPUs (AMD EPYC).", "search for the step's paths with the learned potential PET-MAD and D3(BJ) (66 atoms): 1,562 s on 16 vCPUs (AMD EPYC).", "starts for a second search with the learned potential PET-MAD and D3(BJ) (66 atoms): 169 s on 8 vCPUs (AMD EPYC).", "searches for saddles and their ends with a learned potential, and not DFT (66 atoms): 100 s on one shared H100.", "single points on a second search's paths with the learned potential PET-MAD and D3(BJ) (66 atoms): 46 s on 4 vCPUs (AMD EPYC).", "r²SCAN+rVV10 search for saddles and their ends in the DFT code, with the learned potential PET-MAD choosing the steps (66 atoms): 1,255 s on 16 vCPUs (AMD EPYC).", "first guesses at the step's saddles with the learned potential PET-MAD and D3(BJ) (66 atoms): 142 s on 16 vCPUs (AMD EPYC).", "relaxations with a learned potential, and not DFT (62 atoms): 4 s on one shared H100.", "checks of the proposed structures with the learned potential PET-MAD and D3(BJ) (66 atoms): 22 s on 8 vCPUs (AMD EPYC).", "rev-vdW-DF2 single point of a molecule in the DFT code, with a search for lower electronic states (4 atoms): 12 s on 8 vCPUs (AMD EPYC).", "RPBE single point of a molecule in the DFT code, with a search for lower electronic states (4 atoms): 8 s on 8 vCPUs (AMD EPYC).", "HSE06-D3(BJ) single point of a molecule in the DFT code, with a search for lower electronic states (4 atoms): 24 s on 8 vCPUs (AMD EPYC).", "ωB97M-V single point of a molecule in the DFT code, with a search for lower electronic states (4 atoms): 30 s on 8 vCPUs (AMD EPYC).", "rev-vdW-DF2 single point, with a search for lower electronic states (66 atoms): 81 s on 16 vCPUs (AMD EPYC).", "RPBE single point, with a search for lower electronic states (66 atoms): 71 s on 16 vCPUs (AMD EPYC).", "HSE06-D3(BJ) single point, with a search for lower electronic states (66 atoms): 23 s on one H200.", "ωB97M-V single point, with a search for lower electronic states (66 atoms): 65 s on one H200.", "rev-vdW-DF2 single points on 2 structures in the DFT code, with a search for lower electronic states (66 atoms): 151 s on 16 vCPUs (AMD EPYC).", "RPBE single points on 2 structures in the DFT code, with a search for lower electronic states (66 atoms): 162 s on 16 vCPUs (AMD EPYC).", "HSE06-D3(BJ) single points on 2 structures in the DFT code, with a search for lower electronic states (66 atoms): 48 s on one H200.", "ωB97M-V single points on 2 structures in the DFT code, with a search for lower electronic states (66 atoms): 126 s on one H200.", "r²SCAN+rVV10 force constants by finite differences in the DFT code, 3 runs (62 to 66 atoms): 525 to 1,048 s each on 16 vCPUs (AMD EPYC).", "r²SCAN+rVV10 force constants by finite differences in the DFT code (4 atoms): 92 s on 8 vCPUs (AMD EPYC)."]}